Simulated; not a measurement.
{"formula": "Ca2YCu9", "space_group": "R-3m", "property": "relaxed structure and formation energy", "method": {"name": "r²SCAN", "program": "dft", "known_error": "On alloys and other crystals with few anions or none in our tests, it missed measured formation enthalpies by 0.05 eV per atom and volumes by 1.5% on average. Its competing phases and elements may have used any of our builds. Put on one zero, their energies agreed within 0.13 meV per atom in nine of ten, but about one magnetic run in fifty ended in another state."}, "notes": ["A learned potential took the relaxation's first steps, and DFT finished it. No distortion of lower symmetry was looked for, except any that an order of spins or orbitals brings, so the crystal may be unstable against one.", "The hull is built from a list of measured and predicted phases of these elements, in the same method. Most of those were relaxed by a learned potential and then loosely by DFT, which in a few left the potential's cell as it was.", "In our tests the cohesive energies of 22 transition metals missed by 0.4 eV per atom on average, and a compound carries its elements' errors in proportion.", "The states at the Fermi level are averaged over about 0.1 eV.", "A label such as Cu1 counts that element's sites, in the structure's order.", "The formation energy is relative to fcc Ca, hcp Y (ferromagnetic in r²SCAN, unlike the real metal; the moments lower that metal by about 40 meV per Y atom) and fcc Cu."], "caution": "Some of these results are doubtful; see the notes after them.", "values": {"formation_energy_eV_per_atom": -0.133, "energy_above_hull_meV_per_atom": 19, "cohesive_energy_eV_per_atom": 3.74, "band_gap_eV": 0.0, "states_at_fermi_level_per_eV_per_atom": 0.49, "unenhanced_sommerfeld_coefficient_mJ_per_K2_per_mol_of_atoms": 1.16, "density_g_per_cm3": 6.54, "volume_Å3_per_atom": 15.67, "magnetic_order": "none", "dimensions_of_bonding": 3, "is_polar": false, "nearest_neighbours_Å": {"Cu–Cu": 2.47, "Y–Cu": 2.94, "Ca–Cu": 2.98}, "neighbours": {"Ca": "12 Cu (6 at 2.98, 3 at 3.01 and 3 at 3.17 Å), 3 Ca at 3.19 Å and 1 Y at 3.56 Å", "Y": "18 Cu (6 at 2.94 and 12 at 3.25 Å) and 2 Ca at 3.56 Å", "Cu1": "6 Cu at 2.61 Å and 6 Ca at 3.01 Å [icosahedron]", "Cu2": "9 Cu (3 at 2.47, 3 at 2.52 and 3 at 2.94 Å) and 3 Y at 2.94 Å", "Cu3": "7 Cu at 2.47 to 2.61 Å, 3 Ca (2 at 2.98 and 1 at 3.17 Å) and 2 Y at 3.25 Å [icosahedron]"}, "lowest_mixture_of_other_formulas": [{"formula": "YCu5", "space_group": "P6/mmm", "share_of_atoms": 0.5, "formation_energy_eV_per_atom": -0.194, "structure_is_from": "the Materials Project"}, {"formula": "CaCu5", "space_group": "P6/mmm", "share_of_atoms": 0.25, "formation_energy_eV_per_atom": -0.115, "structure_is_from": "the Materials Project"}, {"formula": "CaCu", "space_group": "P2_1/m", "share_of_atoms": 0.25, "formation_energy_eV_per_atom": -0.108, "structure_is_from": "the Materials Project"}], "energy_above_that_mixture_meV_per_atom": 19}, "structure": {"cell": {"a": 5.093, "c": 25.12}, "sites": [["Ca", "6c", 0, 0, 0.1419], ["Y", "3a", 0, 0, 0], ["Cu", "3b", 0, 0, 0.5], ["Cu", "6c", 0, 0, 0.3317], ["Cu", "18h", 0.1647, 0.8353, 0.4136]], "relaxed_in": "r²SCAN", "before_relaxation": {"source": "a calculated one from the Alexandria database", "space_group": "R-3m", "cell": {"a": 5.163, "c": 25.301}, "sites": [["Ca", "6c", 0, 0, 0.1414], ["Y", "3a", 0, 0, 0], ["Cu", "3b", 0, 0, 0.5], ["Cu", "6c", 0, 0, 0.332], ["Cu", "18h", 0.1652, 0.8348, 0.4137]]}}, "notes_on_the_results": {"notes": ["Another structure of this formula, one built by analogy with a form of YMg₂Cu₉, in space group P6_3/mmc, lies 5 meV per atom above the crystal, which counts as a tie, and has nearly the same volume.", "No lower state came from starting with parallel spins."]}, "run_times": {"relaxation_and_ground_state": ["The learned potential PET-MAD, first guess at the structure, which DFT may not use (12 atoms): 14 s on 4 vCPUs (AMD EPYC).", "r²SCAN single point, 5 runs (12 atoms): from 15 s (49 k-points, spin-polarised) to 36 s (500 k-points) on 4 vCPUs (Intel Xeon), summing to 2.3 min.", "r²SCAN relaxation (12 atoms, 242 k-points, 5 steps): 9 s on 16 vCPUs (Intel Xeon).", "r²SCAN single point with band energies (12 atoms, 256 k-points, bands at 150 k-points): 24 s on 16 vCPUs (Intel Xeon).", "Together these used 19 vCPU-minutes."]}}